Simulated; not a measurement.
{"formula": "Na3ErTm2S6", "space_group": "C2/m", "property": "refractive index and optical absorption", "method": {"name": "r²SCAN by independent particles, moved to HSE06's gap, without excitons, local fields, phonons or spin–orbit coupling", "program": "our DFT code", "known_error": "We have no test with 4f electrons held in the core, and in our tests on 54 other crystals with direct gaps over 1.2 eV, it missed the refractive index measured below the gap by 3% on average."}, "notes": ["The 4f electrons of Er and Tm are held in the core, so every transition from or to them is missing, and the real crystal can absorb light below these onsets.", "The onsets share the error of HSE06's gap. In our tests on six semiconductors with 4f electrons in the core, HSE06's gap was narrower than the measured one, mostly an edge of absorption, by 0.35 eV on average and by up to 0.6.", "Coordinates of k are in the reciprocal axes of the conventional cell.", "The remaining notes are on the crystal's structure and ground state.", "Er and Tm are calculated as trivalent, with their 4f electrons held in the core, so those moments and levels are left out. Their PAW files are pslibrary's, regenerated with an added f projector that was set by agreement with VASP.", "Tm's empty 4f level may really lie below the conduction band, and narrow the gap.", "The gap in r²SCAN is usually too narrow, unless a real 4f level lies inside it."], "structure": {"cell": {"a": 6.787, "b": 11.756, "c": 6.982, "beta": 108.91}, "sites": [["Na", "2a", 0, 0, 0], ["Na", "4g", 0, 0.3334, 0], ["Er", "2d", 0, 0.5, 0.5], ["Tm", "4h", 0, 0.1667, 0.5], ["S", "4i", 0.2407, 0, 0.7257], ["S", "8j", 0.2424, 0.3328, 0.7256]], "relaxed_in": "r²SCAN", "starting_structure": "a calculated one from the Alexandria database"}, "values": {"refractive_index_at_long_wavelengths": 2.2, "electronic_permittivity": 4.86, "refractive_index_at_589_nm": 2.3, "refractive_index_at_589_nm_by_polarisation": {"perpendicular to the ab plane": 2.21, "along b": 2.35, "along a": 2.35}, "birefringence_at_long_wavelengths": 0.11, "birefringence_at_589_nm": 0.135, "abbe_number": 17, "onset_of_direct_absorption_at_1_per_μm_eV": 4.17, "onset_above_band_gap_eV": 0.9, "onset_of_direct_absorption_at_10_per_μm_eV": 4.23, "direct_absorption_at_589_nm_per_μm": 0, "efficiency_of_an_ideal_solar_cell_0.5_μm_thick_by_direct_absorption_percent": 0.0}, "ground_state": {"method": "r²SCAN", "program": "our DFT code", "energy_above_hull_meV_per_atom": 0, "magnetic_order_without_4f_moments": "none"}, "notes_on_the_results": {"notes": ["Every transition is moved up by 0.56 eV, which makes the least direct gap 3.69 eV, as in HSE06. The band gap in HSE06 is 3.27 eV, and without phonons nothing is absorbed between the two.", "The transition across r²SCAN's least direct gap, at a point near k = (0, 0.85, 0), is forbidden or nearly so: its Kane energy 2|p|²/m is under 0.01 eV. The first transition at that point whose mean Kane energy is 1 eV or more lies 0.64 eV higher.", "Direct absorption that is under 1 per μm, but can still matter in a thick piece, begins at the least direct gap of 3.69 eV.", "The polarisations' onsets lie close together: their spread, from where one reaches 1 per μm to where all do, is 0.03 eV.", "Up to 11 eV, the mean ε₂, smoothed by 0.1 eV, has peaks of 9.1 at 4.8 eV, 9.7 at 7.5 eV and 7.9 at 8.2 eV."]}, "run_times": {"this_property": ["Our DFT code, HSE06 single point with band energies (12 atoms, 36 k-points, bands at 3 k-points): 88 s on 16 vCPUs (Intel Xeon).", "Our DFT code, r²SCAN single point with independent-particle optics (12 atoms, 4×4×4 k-mesh, 113 bands, k·p interpolation between the k-points): 2.4 min on 4 vCPUs (Intel Xeon).", "Our DFT code, r²SCAN single point with independent-particle optics (12 atoms, 4×4×4 k-mesh, 1 k-point for the optics, 39 empty bands): 24 s on 4 vCPUs (Intel Xeon).", "Together these used 34 vCPU-minutes."]}}